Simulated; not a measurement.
{"formula": "Nd2Te3", "space_group": "Pnma", "property": "formation and cohesive energy", "units": {"formation energy": "eV per atom"}, "notes": ["The measured volume is a single paper's, mostly at room temperature, and other papers' can differ from it by 1 or 2%.", "These energies are for 0 K, without zero-point motion, and without spin–orbit coupling unless their method names it.", "The starting structure is a measured one from the Crystallography Open Database, with 20 atoms in the primitive cell.", "Our PAW files hold the 4f electrons of Nd in the core, as those of a trivalent ion, so its 4f moments and levels are left out unless a method treats that shell by name.", "A method without structure_from relaxed the crystal itself. Its time sums all of its runs on this crystal, with any search of magnetic orders. A method with structure_from starts from that ground state, whose runs its time leaves out, and so does one with relaxed_again_from, which then relaxes the crystal by its own method. Runs on elements and free atoms, which many crystals share, are mostly left out too. Machines differ, so like runs' times can differ severalfold. K-points are counted before symmetry."], "calculated": {"the local density approximation": [{"method": "LDA", "program": "our DFT code", "notes": ["Its PAW files were made for PBE, and in tests two programs' LDA formation energies typically differed by 0.01 eV per atom, and by 0.02 in oxides."], "values": {"formation energy": -1.483}, "volume_above_measured_percent": -3.9, "vCPU_hours": 0.88, "longest_run": "Our DFT code, LDA single point with band energies (20 atoms, 84 k-points, bands at 94 k-points): 59 s on 16 vCPUs (Intel Xeon)"}], "GGAs": [{"method": "AM05", "program": "VASP 6.6.1", "values": {"formation energy": -1.454}, "volume_above_measured_percent": -0.8}, {"method": "BLYP", "program": "our DFT code", "values": {"formation energy": -1.484}, "volume_above_measured_percent": 11.6, "vCPU_hours": 1.1, "longest_run": "Our DFT code, BLYP relaxation (20 atoms, 84 k-points, 7 steps): 1.9 min on 16 vCPUs (Intel Xeon)"}, {"method": "PBE", "program": "VASP 6.6.1", "values": {"formation energy": -1.465}, "volume_above_measured_percent": 3.9}, {"method": "PBE", "program": "our DFT code", "values": {"formation energy": -1.465}, "volume_above_measured_percent": 4.0, "vCPU_hours": 0.89, "longest_run": "Our DFT code, PBE single point (20 atoms, 48 k-points, spin-polarised, light settings): 82 s on 4 vCPUs (AMD EPYC)"}, {"method": "PBEsol", "program": "our DFT code", "values": {"formation energy": -1.472}, "volume_above_measured_percent": -1.3, "vCPU_hours": 0.7, "longest_run": "Our DFT code, PBEsol single point (20 atoms, 20 k-points, spin-polarised): 41 s on 4 vCPUs (AMD EPYC)"}, {"method": "PBEsol", "program": "VASP 6.6.1", "values": {"formation energy": -1.471}, "volume_above_measured_percent": -1.4}, {"method": "revPBE", "program": "our DFT code", "values": {"formation energy": -1.459}, "volume_above_measured_percent": 6.6, "vCPU_hours": 1.7, "longest_run": "Our DFT code, revPBE relaxation (20 atoms, 84 k-points, 8 steps): 4.0 min on 16 vCPUs (AMD EPYC)"}, {"method": "RPBE", "program": "our DFT code", "values": {"formation energy": -1.441}, "volume_above_measured_percent": 7.6, "vCPU_hours": 1.2, "longest_run": "Our DFT code, RPBE relaxation (20 atoms, 84 k-points, 8 steps): 2.3 min on 16 vCPUs (Intel Xeon)"}], "GGAs with dispersion forces": [{"method": "BEEF-vdW", "program": "VASP 6.6.1", "values": {"formation energy": -1.451}, "volume_above_measured_percent": 5.9}, {"method": "optB86b-vdW", "program": "VASP 6.6.1", "values": {"formation energy": -1.499}, "volume_above_measured_percent": 1.4}, {"method": "optB88-vdW", "program": "VASP 6.6.1", "values": {"formation energy": -1.52}, "volume_above_measured_percent": 3.6}, {"method": "PBE+D3", "program": "our DFT code", "values": {"formation energy": -1.487}, "volume_above_measured_percent": -0.4, "vCPU_hours": 1.0, "longest_run": "Our DFT code, PBE+D3 single point (20 atoms, 48 k-points, spin-polarised, light settings): 73 s on 4 vCPUs (AMD EPYC)"}, {"method": "rev-vdW-DF2", "program": "VASP 6.6.1", "values": {"formation energy": -1.493}, "volume_above_measured_percent": 1.6}, {"method": "revPBE+D3", "program": "our DFT code", "values": {"formation energy": -1.496}, "volume_above_measured_percent": -1.8, "vCPU_hours": 1.2, "longest_run": "Our DFT code, revPBE+D3 relaxation (20 atoms, 84 k-points, 7 steps): 55 s on 16 vCPUs (AMD EPYC)"}, {"method": "rVV10", "program": "VASP 6.6.1", "values": {"formation energy": -1.434}, "volume_above_measured_percent": 6.7}, {"method": "vdW-DF-cx", "program": "VASP 6.6.1", "values": {"formation energy": -1.496}, "volume_above_measured_percent": -0.3}, {"method": "vdW-DF2", "program": "VASP 6.6.1", "values": {"formation energy": -1.473}, "volume_above_measured_percent": 14.1}, {"method": "vdW-DF3-opt2", "program": "VASP 6.6.1", "values": {"formation energy": -1.492}, "volume_above_measured_percent": 1.0}], "meta-GGAs": [{"method": "LAK", "program": "VASP 6.6.1", "values": {"formation energy": -1.577}, "volume_above_measured_percent": 10.0}, {"method": "MS2", "program": "VASP 6.6.1", "values": {"formation energy": -1.545}, "volume_above_measured_percent": 0.4}, {"method": "revTPSS", "program": "VASP 6.6.1", "notes": ["In our tests this functional took one or more elements, which it isn't run on, to energies that seem too low by over 0.1 eV per atom. A compound could do the same."], "values": {"formation energy": -1.554}, "volume_above_measured_percent": 1.3}, {"method": "r²SCAN", "program": "our DFT code", "values": {"formation energy": -1.735}, "volume_above_measured_percent": 4.2}, {"method": "r²SCAN", "program": "VASP 6.6.1", "values": {"formation energy": -1.736}, "volume_above_measured_percent": 4.3}, {"method": "r²SCAN+D3", "program": "our DFT code", "values": {"formation energy": -1.75}, "volume_above_measured_percent": 2.2, "vCPU_hours": 0.46, "longest_run": "Our DFT code, r²SCAN+D3 single point (20 atoms, 20 k-points, spin-polarised): 50 s on 4 vCPUs (AMD EPYC)"}, {"method": "r²SCAN+D4", "program": "our DFT code", "values": {"formation energy": -1.747}, "volume_above_measured_percent": 3.0, "vCPU_hours": 0.48, "longest_run": "Our DFT code, r²SCAN+D4 single point (20 atoms, 20 k-points, spin-polarised): 44 s on 4 vCPUs (AMD EPYC)"}, {"method": "r²SCAN+rVV10", "program": "our DFT code", "values": {"formation energy": -1.743}, "volume_above_measured_percent": 2.4}, {"method": "r²SCAN-L", "program": "VASP 6.6.1", "notes": ["In our tests this functional took one or more elements, which it isn't run on, to energies that seem too low by over 0.1 eV per atom. A compound could do the same."], "values": {"formation energy": -1.658}, "volume_above_measured_percent": 4.1}, {"method": "SCAN", "program": "VASP 6.6.1", "values": {"formation energy": -1.638}, "volume_above_measured_percent": 3.4}, {"method": "r²SCAN+rVV10, corrected for spin–orbit coupling", "program": "our DFT code", "structure_from": "r²SCAN+rVV10", "spin_orbit_shift_from": {"formation energy": "r²SCAN+SOC in VASP"}, "values": {"formation energy": -1.727}}, {"method": "r²SCAN, corrected for spin–orbit coupling", "program": "our DFT code", "structure_from": "r²SCAN", "spin_orbit_shift_from": {"formation energy": "r²SCAN+SOC in VASP"}, "values": {"formation energy": -1.719}}], "hybrid functionals": [{"method": "B3LYP", "program": "our DFT code", "values": {"formation energy": -1.72}, "volume_above_measured_percent": 9.3, "vCPU_hours": 17, "longest_run": "Our DFT code, B3LYP relaxation (20 atoms, 12 k-points, 7 steps): 28 min on 32 vCPUs (Intel Xeon)"}, {"method": "HSE06", "program": "our DFT code", "values": {"formation energy": -1.737}, "volume_above_measured_percent": 2.9, "vCPU_hours": 8.7, "longest_run": "Our DFT code, HSE06 relaxation (20 atoms, 12 k-points, 6 steps): 6.5 min on 32 vCPUs (AMD EPYC)"}, {"method": "HSE06+D3", "program": "our DFT code", "values": {"formation energy": -1.781}, "volume_above_measured_percent": -3.0, "vCPU_hours": 14, "longest_run": "Our DFT code, HSE06+D3 relaxation (20 atoms, 12 k-points, 6 steps): 10 min on 32 vCPUs (AMD EPYC)"}, {"method": "HSEsol", "program": "our DFT code", "values": {"formation energy": -1.745}, "volume_above_measured_percent": -0.4, "vCPU_hours": 17, "longest_run": "Our DFT code, HSEsol relaxation (20 atoms, 12 k-points, 6 steps): 15 min on 32 vCPUs (Intel Xeon)"}, {"method": "PBE0", "program": "our DFT code", "values": {"formation energy": -1.768}, "volume_above_measured_percent": 3.1, "vCPU_hours": 8.1, "longest_run": "Our DFT code, PBE0 relaxation (20 atoms, 12 k-points, 4 steps): 8.8 min on 32 vCPUs (AMD EPYC)"}, {"method": "r²SCAN0", "program": "our DFT code", "values": {"formation energy": -1.932}, "volume_above_measured_percent": 3.5, "vCPU_hours": 8.4, "longest_run": "Our DFT code, r²SCAN0 relaxation (20 atoms, 12 k-points, 4 steps): 12 min on 32 vCPUs (Intel Xeon)"}, {"method": "r²SCANh", "program": "our DFT code", "values": {"formation energy": -1.817}, "volume_above_measured_percent": 4.0, "vCPU_hours": 13, "longest_run": "Our DFT code, r²SCANh relaxation (20 atoms, 12 k-points, 4 steps): 15 min on 32 vCPUs (AMD EPYC)"}, {"method": "HSE06, corrected for spin–orbit coupling", "program": "our DFT code", "structure_from": "HSE06", "spin_orbit_shift_from": {"formation energy": "r²SCAN+SOC in VASP"}, "values": {"formation energy": -1.721}}]}, "without_a_value": [{"methods": ["HSE06 in VASP"], "why": "Our set-up doesn't run it."}, {"methods": ["r²SCAN in ABINIT"], "why": "Our set-up doesn't run it."}, {"methods": ["OFR2 in VASP"], "why": "Our set-up doesn't run it."}]}